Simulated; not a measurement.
{"formula": "Ca12Al14O33", "space_group": "I-4", "property": "band gap", "method": {"name": "HSE06, without phonons or spin–orbit coupling, but for the values that name the coupling", "program": "dft", "known_error": "In our tests on 150 semiconductors to which it gave 1 to 4 eV, HSE06 missed the measured gap by 0.3 eV on average, and was up to about 1 eV too narrow in ionic ones."}, "values": {"band_gap_eV": 3.17, "gap_type": "direct", "valence_top_at": "Γ", "conduction_bottom_at": "Γ", "least_direct_gap_eV": 3.17, "band_gap_with_spin_orbit_eV": 3.16}, "measured": ["Measured on Ca12Al14O33 (C12A7, I-43d): band gap 7.0 eV.", "Measured on Ca12Al14O33 (I-43d): band gap 6.5 eV (undoped insulator, to cage conduction band).", "Measured on Ca12Al14O33 (I-43d): band gap 7.0 eV (stoichiometric insulating C12A7, approximate).", "Measured on Ca12Al14O33 (C12A7 cage structure, I-43d): optical gap 5.0 eV (approximate value).", "Measured on Ca12Al14O33 (I-43d): optical gap 5.0 eV (approximate value, undoped insulating)."], "structure": {"cell": {"a": 12.002, "c": 11.903}, "sites": [["Ca", "4e", 0, 0, 0.3213], ["Ca", "4f", 0, 0.5, 0.5144], ["Ca", "8g", 0.1113, 0.2468, 0.1227], ["Ca", "8g", 0.1353, 0.7543, 0.6232], ["Al", "2a", 0, 0, 0], ["Al", "2c", 0, 0.5, 0.25], ["Al", "8g", 0.0165, 0.7691, 0.8566], ["Al", "8g", 0.0182, 0.7304, 0.3925], ["Al", "8g", 0.1259, 0.2504, 0.6256], ["O", "2b", 0, 0, 0.5], ["O", "8g", 0.0353, 0.192, 0.7232], ["O", "8g", 0.0373, 0.308, 0.5249], ["O", "8g", 0.058, 0.5972, 0.3411], ["O", "8g", 0.0593, 0.8932, 0.9207], ["O", "8g", 0.0675, 0.3181, 0.9364], ["O", "8g", 0.0691, 0.1938, 0.3068], ["O", "8g", 0.1473, 0.7114, 0.816], ["O", "8g", 0.1534, 0.7797, 0.4273]], "relaxed_in": "r²SCAN", "starting_structure": "a calculated one from the Materials Project"}, "ground_state": {"method": "r²SCAN", "program": "dft", "energy_above_hull_meV_per_atom": 17, "band_gap_eV": 2.26, "magnetic_order": "none"}, "notes_on_the_results": {"notes": ["The gap with spin–orbit coupling is HSE06's, less the 0.01 eV that the coupling takes from the gap in r²SCAN on this structure.", "The remaining notes are on the crystal's structure and ground state.", "The crystal's relaxation began in space group P1 with 59 atoms in the primitive cell, and ended within 0.03 Å of the higher symmetry of space group I-4."]}, "run_times": {"this_property": ["HSE06 single point with band energies (59 atoms, 8 k-points, bands at 4 k-points): 70 s on 32 vCPUs (AMD EPYC).", "r²SCAN+SOC single point with band energies (59 atoms, 18 k-points, with a search for the band edges over many further k-points): 9.9 min on 16 vCPUs (AMD EPYC).", "Together these used 3.3 vCPU-hours.", "Of these, the runs added for a study of the band edges with spin–orbit coupling (methods run: r²SCAN+SOC) used 2.6 vCPU-hours.", "A calculation may also rest on runs that weren't added for it."]}}